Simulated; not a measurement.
{"formula": "C18H16BrS8", "space_group": "P-1", "property": "optical response and colour of a metal", "method": {"name": "r²SCAN+rVV10", "program": "dft", "known_error": "In our tests on 21 metals, its reflectance near 633 nm missed the measured one by 4 percentage points in the median, but by 19 to 28 in copper, TiN and AuAl₂, and in an earlier test by 38 in VN."}, "notes": ["The spectrum is that of independent particles, without local fields or spin–orbit coupling. The free electrons' damping isn't calculated, but taken as 0.1 eV. The transitions between bands are smeared by 0.1 eV, and their lifetimes, which would smooth peaks and dips, are left out.", "A reflectance is a flat surface's at normal incidence, and the colour is that of its mirror reflection in daylight. They and ε are means over polarisations. The film is free-standing and has that mean ε, and the sunlight is AM1.5G. The sphere is far smaller than the wavelength, and a value for a range is a mean over photon energy.", "The lowest plasmon is taken as the first energy at which ε₁ rises through zero with an ε₂ under 2, or under 5 if that zero is sharp. The strongest peak of energy loss can lie far higher."], "caution": "The crystal's structure or ground state is in some doubt; see the notes after the results.", "structure": {"cell": {"a": 6.252, "b": 7.162, "c": 12.557, "alpha": 71.02, "beta": 83.92, "gamma": 71.89}, "sites": [["C", "2i", 0.0674, 0.3705, 0.1905], ["C", "2i", 0.2077, 0.3317, 0.2889], ["C", "2i", 0.2352, 0.3994, 0.09], ["C", "2i", 0.3599, 0.851, 0.2306], ["C", "2i", 0.4, 0.2586, 0.4738], ["C", "2i", 0.4187, 0.3394, 0.2599], ["C", "2i", 0.4298, 0.1409, 0.799], ["C", "2i", 0.4465, 0.2196, 0.5846], ["C", "2i", 0.4606, 0.391, 0.1361], ["H", "2i", 0.0019, 0.2408, 0.1992], ["H", "2i", 0.0777, 0.4917, 0.8193], ["H", "2i", 0.1667, 0.5476, 0.0265], ["H", "2i", 0.2606, 0.2772, 0.0518], ["H", "2i", 0.2306, 0.8775, 0.1711], ["H", "2i", 0.361, 0.1065, 0.8838], ["H", "2i", 0.3943, 0.7235, 0.8857], ["H", "2i", 0.5046, 0.4596, 0.8968], ["S", "2i", 0.1361, 0.2789, 0.4301], ["S", "2i", 0.2495, 0.1836, 0.6926], ["S", "2i", 0.2906, 0.8, 0.3714], ["S", "2i", 0.4001, 0.7061, 0.6334], ["Br", "1a", 0, 0, 0]], "relaxed_in": "r²SCAN+rVV10", "starting_structure": "a measured one from the Crystallography Open Database"}, "values": {"unscreened_plasma_energy_of_free_electrons_eV": 0.79, "least_unscreened_plasma_energy_over_polarisations_eV": 0.05, "polarisation_of_plasmon_and_onset": "in the direction in which the crystal conducts best", "lowest_plasmon_eV": 0.57, "interband_onset_eV": null, "width_of_clear_window_above_plasmon_eV": 1.99, "reflectance_percent": {"450 nm": 18, "550 nm": 17, "633 nm": 15, "650 nm": 16}, "permittivity_at_633_nm": {"ε1": 4.9, "ε2": 1.4}, "interband_ε2": {"0.5 eV": 0.87, "0.75 eV": 0.83, "1 eV": 0.01, "1.25 eV": 0.0, "1.5 eV": 0.0, "2 eV": 1.2, "3 eV": 2.9, "5 eV": 1.4}, "colour_CIELAB": {"L*": 47, "a*": -1, "b*": -2, "C*": 3}, "sunlight_absorbed_by_an_opaque_piece_percent": 86, "daylight_through_a_10_nm_film_percent": 81, "width_of_hyperbolic_range_eV": 0.24, "absorption_of_a_small_sphere_in_water_um2_per_um3": {"400 to 700 nm": 5.5, "700 to 1350 nm": 0.2}, "mean_interband_ε2_from_800_to_2500_nm": 0.29}, "ground_state": {"method": "r²SCAN+rVV10", "program": "dft", "energy_above_hull_meV_per_atom": 186, "magnetic_order": "none"}, "notes_on_the_results": {"notes": ["The free electrons' plasma energy is 0.79 eV (1.2 nearly perpendicular to the bc plane, 0.7 at 6° from b and 0.1 perpendicular to the ab plane). The plasmon is given for light polarised in the direction in which the crystal conducts best. With the transitions between bands, the lowest plasmon lies at 0.57 eV, where that polarisation's ε₁ rises through zero and ε₂, with the free electrons' part, is 0.86.", "Up to 8 eV, the mean ε₂ of the transitions between bands has local peaks of 2.2 at 2.3 eV, 2.8 at 2.9 eV, 4.2 at 6.0 eV and 3.8 at 7.5 eV. For light polarised in the direction in which the crystal conducts best, the ε₂ of the transitions between bands is already over 1 at 0.3 eV, the lowest energy that is looked at, so no onset is given. But it falls under 1 higher up. Counting only energies below 5 eV, it stays there longest from 0.39 eV, and that stretch ends at 2.56 eV. It stays under 1 from the plasmon up to 2.56 eV, which is a clear window of 1.99 eV.", "At 633 nm, by axis, ε is 2.7 + 0.25i at 19° from b, 5.0 + 0.16i at 10° from a and 7.0 + 3.7i at 14° from c. Depending on the polarisation, the reflectance runs from 6 to 24%, a contrast of 18 points.", "Between 0.5 and 5 eV, a small sphere of it in water absorbs with its most prominent peak at 3.19 eV, where its cross-section for each volume is 23 μm² per μm³ and ε is −0.80 + 3.1i for the polarisation that absorbs most. The sphere's plasmon needs ε₁ near −3.5 and a small ε₂.", "From 0.3 eV, the lowest energy that is looked at, to 0.54 eV the crystal is hyperbolic: ε₁ is negative for one polarisation and positive for another, and in both larger in size than ε₂. The loss matters least at 0.44 eV, where ε is −4.3 + 2.9i at 51° from a and 5.7 + 0.16i nearly perpendicular to the ab plane. Its upper end is set by the negative ε₁, and just beyond it ε is −1.5 + 1.5i at 53° from b.", "The remaining notes are on the crystal's structure and ground state.", "The ground state's Fermi level lies about 0.9 eV above a gap of about 0.8 eV, with 3 electrons between them for every 43 atoms, and about 0.2 eV below a gap of about 1.5 eV, with 1 hole between them for every 43 atoms. A functional without exact exchange, or a high symmetry, can spread out a carrier that the real crystal traps."]}, "run_times": {"this_property": ["r²SCAN+rVV10 single point with independent-particle optics (43 atoms, 126 k-points, 234 bands, k·p interpolation between the k-points): 2.3 min on 16 vCPUs (Intel Xeon)."]}}